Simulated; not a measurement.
{"formula": "CsNa2Be6(BO3)5", "space_group": "C2", "property": "quasiparticle band gap", "method": {"name": "G₀W₀ from r²SCAN, without phonons or spin–orbit coupling, but for the values that name the coupling", "program": "dft", "known_error": "In our tests on 11 crystals to which it gave over 7 eV, G₀W₀ from r²SCAN missed the measured band gap by 0.45 eV on average and by up to 0.9, and was too wide in all five oxides and too narrow in three of four fluorides."}, "notes": ["For the gap with spin–orbit coupling, each band edge is moved as the coupling moves it in r²SCAN.", "Excitons absorb light below this gap: by some tens of meV in a covalent semiconductor, by up to several tenths of an eV in an oxide, and by 1 to 4 eV where molecular ions or separate groups, such as NO₂⁻ or VO₄³⁻, hold them.", "The DFT code gives the quasiparticle levels, and our own scripts extrapolate them in plane waves and k-points and interpolate them onto a denser mesh of k-points.", "Coordinates of k are in the reciprocal axes of the conventional cell."], "caution": "Some of these results are doubtful; see the notes after them.", "values": {"band_gap_eV": 7.87, "gap_type": "direct, or nearly so", "valence_top_at": "Γ", "conduction_bottom_at": "Γ", "least_direct_gap_eV": 7.87, "numerical_error_eV": 0.12, "quasiparticle_weight_at_valence_top": 0.81, "quasiparticle_weight_at_conduction_bottom": 0.89, "gap_between_the_same_states_in_r²SCAN_eV": 5.01, "gap_between_the_same_states_with_bare_exchange_eV": 14.2, "band_gap_with_spin_orbit_eV": 7.87, "least_direct_gap_with_spin_orbit_eV": 7.87}, "structure": {"cell": {"a": 13.872, "b": 4.418, "c": 10.848, "beta": 103.19}, "sites": [["Cs", "2a", 0, 0.0036, 0], ["Na", "4c", 0.1859, 0.4817, 0.5412], ["Be", "4c", 0.0125, 0.4754, 0.6346], ["Be", "4c", 0.1423, 0.975, 0.7017], ["Be", "4c", 0.2426, 0.4783, 0.0777], ["B", "2b", 0, 0.9692, 0.5], ["B", "4c", 0.1619, 0.4763, 0.8357], ["B", "4c", 0.1661, 0.4908, 0.2758], ["O", "2b", 0, 0.2784, 0.5], ["O", "4c", 0.0538, 0.8116, 0.6011], ["O", "4c", 0.0886, 0.4959, 0.3325], ["O", "4c", 0.1096, 0.3217, 0.7313], ["O", "4c", 0.1553, 0.4941, 0.1478], ["O", "4c", 0.1636, 0.7857, 0.8346], ["O", "4c", 0.2116, 0.3196, 0.9394], ["O", "4c", 0.2386, 0.9826, 0.6422]], "relaxed_in": "r²SCAN", "starting_structure": "a measured one from the Crystallography Open Database"}, "ground_state": {"method": "r²SCAN", "program": "dft", "energy_above_hull_meV_per_atom": 7, "band_gap_eV": 5.01, "magnetic_order": "none"}, "notes_on_the_results": {"notes": ["Other k-points, in another valley or along a flat band, lie so near an edge in energy that whether the gap is direct is too close to tell. Taken at face value, the valence band is 0.05 eV lower at the zone-boundary point k = (0.5, 0.5, −0.5) than at Γ.", "On 24 k-points, with the screening and the empty bands cut off at 100 eV, G₀W₀'s gap is an unconverged 7.10 eV. Extrapolating the mesh, from 12 and 24 points, changes that by 0.00 eV. Extrapolating the basis, by runs with harder PAW files and cutoffs of up to 260 eV on a coarser mesh, and by a remainder that is fitted to higher cutoffs in small cells, changes it by +0.77 eV. The numerical error is about ±0.12 eV, mostly from the basis.", "Leaving out phonons usually makes so wide a gap wider than the real one, but G₀W₀ itself can fall short here, and the two errors then partly cancel: against measured gaps with the phonons' narrowing removed, G₀W₀ from r²SCAN was 0.3 eV too narrow in MgO and 0.9 in LiF.", "Spin–orbit coupling changes r²SCAN's gap by under 0.02 eV."]}, "run_times": {"this_property": ["G₀W₀@r²SCAN quasiparticle energies with their ground state, 3 runs (29 atoms): from 38 s (12 k-points, 807 bands, 100 eV screening cutoff) to 1.9 min (4 k-points, 1,636 bands, 165 eV screening cutoff) on 16 vCPUs (Intel Xeon), summing to 4.0 min.", "G₀W₀@r²SCAN quasiparticle energies with their ground state, 2 runs (29 atoms, 4 k-points): 48 s (807 bands, 100 eV screening cutoff) and 1.7 min (869 bands, 105 eV screening cutoff) on 4 vCPUs (Intel Xeon).", "G₀W₀@r²SCAN quasiparticle energies with their ground state (29 atoms, 4 k-points, 3,159 bands, 260 eV screening cutoff): 95 s on 60 vCPUs (Intel Xeon).", "r²SCAN single point with band energies (29 atoms, 30 k-points, bands at 6 k-points): 32 s on 4 vCPUs (Intel Xeon).", "r²SCAN+SOC single point with band energies (29 atoms, 30 k-points, with a search for the band edges over many further k-points): 27 s on 16 vCPUs (Intel Xeon).", "Together these used 3.0 vCPU-hours."]}}